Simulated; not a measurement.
{"step": "Co(Cp)* → Co* + (Cp)*", "abbreviations": {"Cp": "cyclopentadienyl, C5H5"}, "face": "CoSi(100)", "about": "Part of a network of reactions for the thermal atomic layer deposition of CoSi on itself. The slab was cut from the crystal at rev-vdW-DF2's lattice (a = 4.419 Å), and is 7.5 Å thick, with its lowest 50% of atoms held and Co and Si outermost. In rev-vdW-DF2 it had the lowest surface energy, by only 1 to 3%, of 29 endings of 6 low-index faces that aren't polar, each in its smallest cell, at chemical potentials midway between those of the film's equilibria with its two neighbouring solids. In rev-vdW-DF2's tests of this slab with Cl, CO and an adatom, a finer k-mesh than the energies' moved an energy of adsorption by up to 0.008 eV (0.5%), a wider cell (where the site was the same) by 0.005 eV (0.3%), and more held layers by 0.01 eV (0.7%), where the percentages are of those energies' mean size. The clean slab has no moment in rev-vdW-DF2, but r²SCAN+rVV10 has a magnetic state that is 20 meV an atom lower, which isn't used.", "method": "Plane-wave PAW DFT in our DFT code. rev-vdW-DF2 made the structures and vibrations, from starts that learned potentials proposed, and r²SCAN+rVV10, optB88-vdW and RPBE are single points on those structures. optB88-vdW is close kin to rev-vdW-DF2, so their agreement shows little, and RPBE has no dispersion, so it binds large fragments too weakly. A star marks what is adsorbed. Each fragment is alone in its cell on a clean face, where a film that grows is crowded and rough. Energies are electronic, with no zero-point energy unless they say so. The slab is Co48Si48, with its lowest 48 atoms held, in a cell of 1.17 nm² by 25 Å, with a dipole correction. Its k-mesh is 2×2 shifted for structures and 3×3 for energies, which are extrapolated from a Gaussian smearing of 0.2 eV. Each energy had a search for lower electronic states. rev-vdW-DF2's also tested for a magnet, and the other methods have spin only where it found one. Wavenumbers are with the slab held still, so by the reduced mass the stretch of a bond to one of its atoms is too low, by up to about half where that atom is much the lighter. Reactants and products are each at their lowest found, and apart, from runs that aren't among those timed here. Atoms count as bonded within 1.22 times the sum of their covalent radii plus 0.1 Å, and hollows of different stacking aren't told apart.", "search": "The learned potential PET-MAD began 32 scans, and refined the lowest, which it also tried at 24 other places. Another learned potential climbed from 32 copies of the lowest tops. DFT tried 4 of the lowest paths, and a lower one may exist. Moves between sites and conformers are taken to be faster than the step. One calculator jumped between all these structures, which is the likely cause of any warning on its trajectory's energy.", "known_errors": ["Against 15 barriers of small molecules on Ru, Rh, Ir and NiAl, derived from measurements (three are those of functionals that match molecular beams, one of them RPBE), the mean absolute error was 0.41 eV (46% of the mean size) in rev-vdW-DF2, 0.50 (55%) in r²SCAN+rVV10, 0.35 (39%) in optB88-vdW and 0.16 (18%) in RPBE. On average rev-vdW-DF2 put the 7 from the gas 0.56 eV (77%) too low, the 5 splittings on the surface 0.29 eV (31%) too low and the 3 recombinations 0.28 eV (22%) too high. In rev-vdW-DF2, 29 differences between them of over 0.2 eV (0.87 on average) were 58% off, and 86% had the right sign. So rev-vdW-DF2 missed our pass mark (0.2 eV and 25%, with differences under 50% off and 85% right in sign). RPBE met it. Trends between faces are barely tested. No measured case had a halogen, a precursor or a large ligand, or was on Mo or a silicide.", "In all 26 whole reactions that were checked against tabulated enthalpies (of metal halides, carbonyls and RuO₄), all four methods put the way from the gaseous precursor to the film too far uphill, by a mean 1.6 to 1.9 eV a molecule (47% to 57% of the mean size). Their spread doesn't show this error, and how it's shared among the steps is unknown.", "A random 162 steps were searched again on PET-MAD alone, about three times as hard and from another seed. In rev-vdW-DF2 its top was over 0.1 eV lower (about 14% of a typical barrier) in 24, and that much higher in 11. Only 10 of the lower ones were converged saddles that lead to the products, and those were at most 0.5 eV lower.", "As a test of the program alone, VASP made r²SCAN+rVV10 single points on the same structures for 1099 steps of smaller fragments without spin. Its barriers differed from our DFT code's by a mean 0.004 eV (0.6% of their mean size), and by at most 0.03."], "outcome": "The top is a saddle that was converged on DFT's forces, with a negative curvature along its mode. DFT relaxations from its two sides gave the structures before and after it. Those could stop at 0.05 eV/Å, so either may be a shelf and no true minimum. It's the highest point of a path of several stages, not all of which DFT followed.", "top_above_the_reactants_eV": {"rev-vdW-DF2": 2.23, "r²SCAN+rVV10": 2.58, "optB88-vdW": 2.14, "RPBE": 2.21, "range": "0.44 eV, 19% of their mean size (0.44 eV without RPBE)"}, "reaction_energy_eV": {"rev-vdW-DF2": 1.63, "r²SCAN+rVV10": 1.93, "optB88-vdW": 1.56, "RPBE": 1.6, "range": "0.37 eV, 22% of their mean size (0.37 eV without RPBE)", "signs": "agree"}, "rates": {"about": "By transition-state theory, at kT/h over the highest in free energy of the top and the two sides, with no tunnelling, diffusion or count of equivalent paths. Where two fragments meet, a constant is per site, and is to be multiplied by both coverages. The adsorbate's atoms vibrate harmonically on a rigid slab, with imaginary modes and those under 50 cm⁻¹ raised to that, which understates the entropy of what is loosely bound.", "°C": [200, 300, 400], "forward": {"rev-vdW-DF2_zero_point_change_to_the_top_eV": -0.09, "rev-vdW-DF2_prefactor_over_the_top_at_300_°C_per_s": "1.3e+13", "log10_rate_constant_per_s": {"rev-vdW-DF2": [-9.7, -5.7, -2.8], "r²SCAN+rVV10": [-13.5, -8.8, -5.5], "optB88-vdW": [-8.8, -4.9, -2.2], "RPBE": [-9.6, -5.5, -2.7], "range": [4.7, 3.9, 3.3], "range_without_RPBE": [4.7, 3.9, 3.3]}}, "backward": {"rev-vdW-DF2_zero_point_change_to_the_top_eV": -0.06, "rev-vdW-DF2_prefactor_over_the_top_at_300_°C_per_s": "1.4e+13", "log10_rate_constant_per_s": {"rev-vdW-DF2": [7.3, 8.4, 9.1], "r²SCAN+rVV10": [6.7, 7.8, 8.7], "optB88-vdW": [7.5, 8.5, 9.2], "RPBE": [7.1, 8.2, 9.0], "range": [0.8, 0.7, 0.5], "range_without_RPBE": [0.8, 0.7, 0.5]}}}, "in_rev-vdW-DF2": {"apart": {"Co(Cp)*": "Co to 3 Co and 2 Si", "Co*": "Co to 3 Co and 2 Si", "(Cp)*": "C to 1 Si; C to 1 Co (×2)"}, "along_the_path": {"before": {"eV_against_the_top_on_the_structures_mesh": -0.66, "parting_Co1–C4_Å": 2.05, "bonded": "Co to 2 Co and 2 Si; C to 1 Co and 1 Si; C to 1 Co"}, "top": {"eV_against_the_top_on_the_structures_mesh": 0.0, "parting_Co1–C4_Å": 2.8, "bonded": "Co to 2 Co and 2 Si; C to 1 Co; C to 1 Si"}, "after": {"eV_against_the_top_on_the_structures_mesh": -0.26, "parting_Co1–C4_Å": 3.82, "bonded": "Co to 3 Co and 2 Si; C to 1 Co (×2); C to 1 Si"}}, "at_the_top": {"bonds_to_the_slab_Å": {"Co1–Si(s)": [2.27, 2.3], "Co1–Co(s)": [2.29, 2.52], "C6–Co(s)": [2.2], "C8–Si(s)": [2.26]}, "own_bonds_Å": {"C2–C4": 1.41, "C4–C6": 1.44, "C6–C8": 1.48, "C2–C10": 1.41, "C8–C10": 1.43}, "bader_charge_e": -0.43, "bader_charges_e": {"Co1": -0.05, "C2": -0.06, "C4": -0.08, "C6": -0.14, "C8": -0.26, "C10": -0.04}, "work_function_eV": {"clean": 4.79, "with_it": 4.39}, "d_band_centre_of_the_bonded_atoms_when_clean_eV": -1.15, "moment_of_the_cell_μB": 1.4, "largest_move_of_a_slab_atom_Å": 0.13, "wavenumbers_cm-1": "84i 67 82 100 137 147 184 217 243 568 576 674 721 740 768 807 825 858 943 979 1017 1052 1075 1218 1271 1318 1391 1401 2941 3062 3074 3102 3131", "structure_Å": "Co1 0.00 0.00 1.07; C2 2.09 -2.42 2.60; H3 1.18 -2.97 2.84; C4 2.19 -1.02 2.49; H5 1.42 -0.29 2.80; C6 3.53 -0.67 2.14; H7 3.99 0.29 2.40; C8 4.29 -1.93 2.16; H9 5.34 -1.94 2.47; C10 3.37 -2.98 2.45; H11 3.61 -4.04 2.50; Co(s) 0.30 -0.99 -0.97; Si(s) -0.79 1.33 -0.63; Si(s) 1.88 0.68 0.00; Co(s) -2.25 -0.33 -0.02; Co(s) 3.96 -0.39 0.00; Si(s) 4.98 -2.49 0.07"}}, "doubts": ["Some of these results are doubtful; see the notes after them."], "notes_on_the_results": {"doubts": ["Co* has a moment, but r²SCAN+rVV10 would make the whole slab a magnet. So that method ran without spin, and its energy includes rev-vdW-DF2's change with spin, of -0.08 eV.", "The top has a moment, but r²SCAN+rVV10 would make the whole slab a magnet. So that method ran without spin, and its energy includes rev-vdW-DF2's change with spin, of -0.10 eV."]}, "run_times": ["a search for a fragment's poses with the learned potential PET-MAD (107 atoms): 721 s on 16 vCPUs (AMD EPYC).", "a search for a step's saddles with the learned potential PET-MAD (107 atoms): 3,499 s on 16 vCPUs (AMD EPYC).", "rev-vdW-DF2 search for a saddle and its ends in our DFT code, with the learned potential PET-MAD choosing the steps, 2 runs (107 atoms): 3,243 to 6,903 s each on 16 vCPUs (AMD EPYC).", "rev-vdW-DF2 relaxation of a slab in our DFT code (96 atoms): 26 s on 16 vCPUs (AMD EPYC).", "rev-vdW-DF2 single point on a slab in our DFT code, with a search for lower electronic states, 3 runs (96 to 107 atoms): 18 to 381 s each on 16 vCPUs (AMD EPYC).", "r²SCAN+rVV10 single point on a slab in our DFT code, with a search for lower electronic states, 2 runs (96 to 107 atoms): 173 to 267 s each on 16 vCPUs (AMD EPYC).", "optB88-vdW single point on a slab in our DFT code, with a search for lower electronic states (96 atoms): 42 s on 16 vCPUs (AMD EPYC).", "RPBE single point on a slab in our DFT code, with a search for lower electronic states (96 atoms): 36 s on 16 vCPUs (AMD EPYC).", "searches for saddles and their ends with a learned potential, and not DFT (107 atoms): 34 s on one shared H100.", "rev-vdW-DF2 single point on a slab in our DFT code, with a search for lower electronic states (107 atoms): 912 s on 32 vCPUs (Intel Xeon).", "optB88-vdW single point on a slab in our DFT code, with a search for lower electronic states (107 atoms): 691 s on 32 vCPUs (Intel Xeon).", "RPBE single point on a slab in our DFT code, with a search for lower electronic states (107 atoms): 885 s on 32 vCPUs (Intel Xeon).", "rev-vdW-DF2 force constants of an adsorbate by finite differences in our DFT code, 2 runs (107 atoms): 1,276 to 1,765 s each on 16 vCPUs (AMD EPYC)."]}